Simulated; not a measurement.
{"formula": "AgAlSeS", "space_group": "I2_12_12_1", "property": "Seebeck coefficient against doping and temperature", "of": {"carriers": "electrons"}, "method": {"name": "Boltzmann equation at a constant relaxation time, on HSE06's bands with spin–orbit coupling, as our own script fitted them to its levels and r²SCAN's", "program": "The DFT code and BoltzTraP2 26.3.1", "known_error": "In our only tests with gaps over 1 eV in r²SCAN, on three oxides and TiCoSb, whose gaps reach 2.2 eV, it fell short of all 14 measured coefficients, typically by a third."}, "notes": ["BoltzTraP2 interpolated the bands from 200 k-points that symmetry leaves distinct, and misses further points near the edges by about 2 meV.", "Each mass is that of one parabolic band with as many electrons and the same conductivity or Seebeck coefficient.", "The values without an axis are for grains of all orientations side by side.", "While one sign of carrier conducts, the coefficient depends on how the relaxation time changes with energy, and not on its length. The second set of values has scattering in proportion to the density of states, which in doped crystals missed measurements by more, nearly always falling short, and sometimes had the wrong sign.", "The highest power factor is sought among the dopings of 10¹⁷ to 10²¹ per cm³ that give the coefficient the carriers' own sign, and leave the Fermi level within 0.5 eV of the gap.", "Doping only moves the Fermi level in the static crystal's bands, which is crude at 10²¹ per cm³. Phonon drag and polarons are left out, and whether the crystal can be so doped or so heated isn't calculated.", "The remaining notes are on the crystal's structure and ground state.", "r²SCAN puts Cu's and Ag's filled d levels too high, so such a compound's gap is typically 0.6 to 1.1 eV too narrow, and can close."], "caution": "Some of these results are doubtful; see the notes after them.", "structure": {"cell": {"a": 5.763, "b": 5.96, "c": 10.63}, "sites": [["Ag", "4c", 0, 0.25, 0.1068], ["Al", "4c", 0, 0.25, 0.6213], ["Se", "4a", 0.2801, 0, 0.25], ["S", "4b", 0.25, 0.5515, 0]], "relaxed_in": "r²SCAN", "starting_structure": "a calculated one from the Open Quantum Materials Database"}, "values": {"net_doping_per_cm3": [1e+18, 1e+19, 1e+20, 1e+21], "seebeck_coefficient_microvolt_per_K": {"300 K": [-294, -121, -32, null], "600 K": [-384, -196, -63, null], "900 K": [-439, -246, -92, null]}, "seebeck_coefficient_with_scattering_by_density_of_states_microvolt_per_K": {"300 K": [-244, -85, -14, null], "600 K": [-332, -149, -30, null], "900 K": [-384, -193, -48, null]}, "seebeck_coefficient_by_axis_microvolt_per_K": {"a": {"300 K": [-294, -121, -32, null], "600 K": [-384, -196, -63, null], "900 K": [-439, -246, -92, null]}, "b": {"300 K": [-294, -121, -32, null], "600 K": [-384, -196, -63, null], "900 K": [-439, -247, -92, null]}, "c": {"300 K": [-294, -121, -32, null], "600 K": [-384, -196, -62, null], "900 K": [-438, -246, -91, null]}}, "conductivity_over_relaxation_time_1e18_per_ohm_m_s": {"300 K": [0.13, 1.3, 11, null], "600 K": [0.12, 1.2, 10, null], "900 K": [0.12, 1.2, 10, null]}, "conductivity_over_relaxation_time_by_axis_1e18_per_ohm_m_s": {"a": {"300 K": [0.13, 1.2, 10, null], "600 K": [0.12, 1.2, 10, null], "900 K": [0.11, 1.1, 9.8, null]}, "b": {"300 K": [0.13, 1.3, 11, null], "600 K": [0.12, 1.2, 10, null], "900 K": [0.12, 1.2, 10, null]}, "c": {"300 K": [0.13, 1.3, 11, null], "600 K": [0.13, 1.2, 11, null], "900 K": [0.12, 1.2, 10, null]}}, "fermi_level_above_the_conduction_band_bottom_eV": {"300 K": [-0.02, 0.07, 0.33, null], "600 K": [-0.1, 0.04, 0.32, null], "900 K": [-0.2, -0.01, 0.31, null]}, "conductivity_mass_in_electron_masses": {"300 K": [0.22, 0.22, 0.27, null], "600 K": [0.23, 0.23, 0.27, null], "900 K": [0.24, 0.24, 0.28, null]}, "seebeck_mass_in_electron_masses": {"300 K": [0.21, 0.21, 0.23, null], "600 K": [0.21, 0.22, 0.23, null], "900 K": [0.22, 0.22, 0.23, null]}, "highest_power_factor_over_relaxation_time_1e10_W_per_m_K2_s": {"300 K": 1.9, "600 K": 5.1, "900 K": 9.1}, "doping_at_that_power_factor_per_cm3": {"300 K": 9e+18, "600 K": 2e+19, "900 K": 4e+19}, "seebeck_coefficient_at_that_power_factor_microvolt_per_K": {"300 K": -131, "600 K": -134, "900 K": -137}, "gap_of_these_bands_eV": 2.65}, "ground_state": {"method": "r²SCAN", "program": "dft", "energy_above_hull_meV_per_atom": 4, "magnetic_order": "none"}, "notes_on_the_results": {"notes": ["The bands are r²SCAN's, corrected by a fit to HSE06's own levels at 44 k-points. Near the edges the fit misses a point that is left out of it by about 4 meV, on average.", "The bands have a gap of 2.65 eV, against a gap of 2.07 eV in r²SCAN with spin–orbit coupling.", "Within 0.3 eV of their bottom, the conduction bands have minima at Γ (one valley).", "A null Seebeck coefficient at one doping is where the Fermi level would lie over 0.5 eV beyond the gap, which wasn't calculated."]}, "run_times": {"this_property": ["r²SCAN+SOC single point with band energies, 4 runs (8 atoms, 72 k-points): from 10 s (bands at 21 k-points) to 33 s (bands at 144 k-points) on 16 vCPUs (AMD EPYC), summing to 68 s.", "r²SCAN+SOC single point with band energies (8 atoms, 72 k-points, bands at 8 k-points): 23 s on 4 vCPUs (AMD EPYC).", "Gaussian-process model of a hybrid's correction to the bands, 3 runs: 1 to 2 s each on 4 vCPUs (Intel Xeon), summing to 5 s.", "HSE06+SOC single point with band energies, 2 runs (8 atoms, 3×3×3 k-mesh, light settings): 98 s (bands at 16 k-points) and 2.1 min (bands at 20 k-points) on 16 vCPUs (AMD EPYC).", "BoltzTraP2, band interpolation and Boltzmann transport (8 atoms, 12 bands, 200 irreducible k-points): 7 s on 4 vCPUs (Intel Xeon).", "BoltzTraP2, band interpolation and search for valleys (8 atoms, 12 bands, 200 irreducible k-points): 3 s on 4 vCPUs (Intel Xeon).", "Together these used 81 vCPU-minutes."]}}